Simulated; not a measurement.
{"formula": "Ca2IrAu", "space_group": "P4/mmm", "property": "plasma frequency and Fermi velocity", "method": {"name": "r²SCAN", "program": "The DFT code and BoltzTraP2 26.3.1", "known_error": "In our tests on 28 metals, its plasma frequencies missed the measured ones by 13% in the median and were mostly too high, most of all in the magnets Fe and FeSn, at 1.7 and 2.6 times the measured."}, "notes": ["BoltzTraP2 interpolated the bands from 3810 irreducible k-points. The sums over the Fermi surface are at 300 K, without spin–orbit coupling. The plasma frequency is Drude's, unscreened. All electrons are taken to have one mean free path λ, which isn't calculated. Correlations that make electrons heavier are left out."], "structure": {"cell": {"a": 3.408, "c": 7.367}, "sites": [["Ca", "2g", 0, 0, 0.2286], ["Ir", "1c", 0.5, 0.5, 0], ["Au", "1d", 0.5, 0.5, 0.5]], "relaxed_in": "r²SCAN", "starting_structure": "a calculated one from the Alexandria database"}, "values": {"plasma_frequency_eV": 4.54, "rms_fermi_velocity_1e5_m_per_s": 8.23, "resistivity_times_mean_free_path_1e-16_ohm_m2": 20.6, "lowest_plasma_frequency_eV": 4.5, "highest_plasma_frequency_eV": 4.56, "resistivity_times_mean_free_path_along_best_axis_1e-16_ohm_m2": 20.0, "resistivity_times_mean_free_path_along_worst_axis_1e-16_ohm_m2": 21.9}, "ground_state": {"method": "r²SCAN", "program": "dft", "energy_above_hull_meV_per_atom": 142, "magnetic_order": "none"}, "notes_on_the_results": {"notes": ["The plasma frequency is 4.56 eV in the ab plane and 4.50 along c, with a root mean square of 4.54. On their own k-mesh, these sums have 0.25 states per eV and atom at the Fermi level.", "The resistivity times λ is 20.0 × 10⁻¹⁶ Ω m² in the ab plane and 21.9 along c, with a harmonic mean of 20.6."]}, "run_times": {"this_property": ["r²SCAN single point with band energies, 7 runs (4 atoms, 512 k-points): from 15 s (bands at 93 k-points) to 27 s (bands at 550 k-points) on 4 vCPUs (Intel Xeon), summing to 2.6 min.", "r²SCAN single point with band energies, 3 runs (4 atoms, 512 k-points): from 9 s to 63 s (both of those: bands at 1,905 k-points) on 16 vCPUs, summing to 85 s.", "BoltzTraP2, band interpolation and Boltzmann transport, 4 runs (4 atoms, 5 bands): from 12 s (93 irreducible k-points) to 23 s (1,470 irreducible k-points) on 4 vCPUs (Intel Xeon), summing to 61 s.", "BoltzTraP2, band interpolation and Boltzmann transport (4 atoms, 5 bands, 3,810 irreducible k-points): 94 s on 32 vCPUs (AMD EPYC).", "Together these used 87 vCPU-minutes."]}}